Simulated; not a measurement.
{"formula": "Ti8Ga4CN3", "space_group": "P-3m1", "property": "electric field gradients and quadrupole couplings", "method": {"name": "r²SCAN", "program": "dft", "known_error": "In our tests on 74 crystals, 83 quadrupole couplings of various elements lay typically 10% from the measured ones, and within 25% four times in five, though small ones can be far off."}, "notes": ["The gradients are for atoms at rest. Vzz is the tensor's principal value of largest size. A coupling is the size of eQVzz/h, for the isotope's tabulated quadrupole moment Q (Stone, IAEA, INDC(NDS)-0833, 2021). A site's number counts its element's sites in the structure's order."], "values": {"sites": {"Ti1": {"Vzz_1e21_V_per_m2": 2.43, "asymmetry": 0.0, "isotope": "49Ti", "quadrupole_coupling_size_MHz": 14.5, "highest_NQR_line_MHz": 3.11}, "Ti2": {"Vzz_1e21_V_per_m2": 0.65, "asymmetry": 0.0, "isotope": "49Ti", "quadrupole_coupling_size_MHz": 3.89, "highest_NQR_line_MHz": 0.833}, "Ti3": {"Vzz_1e21_V_per_m2": 0.83, "asymmetry": 0.0, "isotope": "49Ti", "quadrupole_coupling_size_MHz": 4.96, "highest_NQR_line_MHz": 1.06}, "Ti4": {"Vzz_1e21_V_per_m2": 0.79, "asymmetry": 0.0, "isotope": "49Ti", "quadrupole_coupling_size_MHz": 4.71, "highest_NQR_line_MHz": 1.01}, "Ga1": {"Vzz_1e21_V_per_m2": -14.8, "asymmetry": 0.0, "Vzz_axis": "along c", "isotope": "69Ga", "quadrupole_coupling_size_MHz": 61.4, "highest_NQR_line_MHz": 30.7}, "Ga2": {"Vzz_1e21_V_per_m2": -15.1, "asymmetry": 0.0, "Vzz_axis": "along c", "isotope": "69Ga", "quadrupole_coupling_size_MHz": 62.6, "highest_NQR_line_MHz": 31.3}, "C": {"Vzz_1e21_V_per_m2": 0.3, "asymmetry": 0.0}, "N1": {"Vzz_1e21_V_per_m2": 0.06, "asymmetry": 0.0, "isotope": "14N", "quadrupole_coupling_size_MHz": 0.031, "highest_NQR_line_MHz": 0.023}, "N2": {"Vzz_1e21_V_per_m2": 0.09, "asymmetry": 0.0, "isotope": "14N", "quadrupole_coupling_size_MHz": 0.045, "highest_NQR_line_MHz": 0.033}}}, "structure": {"cell": {"a": 3.018, "c": 26.504}, "sites": [["Ti", "2d", "1/3", "2/3", 0.0437], ["Ti", "2d", "1/3", "2/3", 0.2083], ["Ti", "2d", "1/3", "2/3", 0.5432], ["Ti", "2d", "1/3", "2/3", 0.7055], ["Ga", "2d", "1/3", "2/3", 0.3756], ["Ga", "2d", "1/3", "2/3", 0.8736], ["C", "1a", 0, 0, 0], ["N", "1b", 0, 0, 0.5], ["N", "2c", 0, 0, 0.2511]], "relaxed_in": "r²SCAN", "starting_structure": "a calculated one, made by putting other elements into a structure from the Materials Project or the Crystallography Open Database and relaxing it with the learned potential PET-OMat"}, "ground_state": {"method": "r²SCAN", "program": "dft", "energy_above_hull_meV_per_atom": 2, "magnetic_order": "none"}, "notes_on_the_results": {"notes": ["By Löwdin's projections, Ga1's p orbital along the axis of Vzz holds 1.09 electrons, and the two across it 0.67 each on average; Ga2's p orbital along the axis of Vzz holds 1.08 electrons, and the two across it 0.66 each on average. These counts move charge from anions to cations, so they compare only between sites with like neighbours, and to about 0.03 electron. In our tests such counts followed large changes of a gradient, but not always those of about 10%.", "At Ti1, Ti2, Ti3, Ti4, C, N1 and N2, a coarser mesh of k-points may change the gradient by up to a quarter, or by 0.04 × 10²¹ V/m² where it is small."]}, "run_times": {"this_property": ["r²SCAN single point with electric field gradients, 2 runs (16 atoms): 10 s (512 k-points) and 20 s (882 k-points) on 16 vCPUs (AMD EPYC).", "r²SCAN single point (16 atoms, 512 k-points): 13 s on 16 vCPUs (AMD EPYC).", "Together these used 11 vCPU-minutes."]}}